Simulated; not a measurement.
{"formula": "RbNaMg2As2", "space_group": "P4mm", "property": "band gap", "method": {"name": "HSE06, without phonons or spin–orbit coupling, but for the values that name the coupling", "program": "dft", "known_error": "In our tests on 150 semiconductors to which it gave 1 to 4 eV, HSE06 missed the measured gap by 0.3 eV on average, and was up to about 1 eV too narrow in ionic ones."}, "notes": ["In our tests on 16 gaps under 4 eV, HSE06 with the coupling was 0.2 eV narrower than measured on average, and it can be 1 eV narrower in an ionic crystal."], "structure": {"cell": {"a": 4.47, "c": 7.922}, "sites": [["Rb", "1a", 0, 0, 0], ["Na", "1b", 0.5, 0.5, 0.3125], ["Mg", "2c", 0.5, 0, 0.6262], ["As", "1a", 0, 0, 0.4315], ["As", "1b", 0.5, 0.5, 0.8108]], "relaxed_in": "r²SCAN+rVV10", "starting_structure": "a calculated one from the Open Quantum Materials Database"}, "values": {"band_gap_eV": 1.5, "gap_type": "indirect", "valence_top_at": "Z", "conduction_bottom_at": "Γ", "least_direct_gap_eV": 1.55, "least_direct_gap_at": "Γ", "band_gap_with_spin_orbit_eV": 1.42}, "ground_state": {"method": "r²SCAN+rVV10", "program": "dft", "energy_above_hull_meV_per_atom": 32, "band_gap_eV": 1.31, "magnetic_order": "none"}, "notes_on_the_results": {"notes": ["The gap with spin–orbit coupling is HSE06's, less the 0.08 eV that the coupling takes from the gap in r²SCAN on this structure."]}, "run_times": {"this_property": ["HSE06 single point with band energies (6 atoms, 108 k-points, bands at 2 k-points): 10 s on 16 vCPUs (AMD EPYC).", "r²SCAN single point, 2 runs (6 atoms): 8 s (75 k-points) and 8 s (294 k-points) on 4 vCPUs (Intel Xeon).", "r²SCAN single point with band energies, 2 runs (6 atoms, 75 k-points): 7 s (bands at 11 k-points) and 13 s (bands at 64 k-points) on 4 vCPUs (Intel Xeon).", "r²SCAN+SOC single point with band energies (6 atoms, 75 k-points, with a search for the band edges over many further k-points): 26 s on 16 vCPUs (Intel Xeon).", "Together these used 12 vCPU-minutes.", "Of these, the runs added for a study of the band edges with spin–orbit coupling (methods run: r²SCAN, r²SCAN+SOC) used 9.3 vCPU-minutes.", "A calculation may also rest on runs that weren't added for it."]}}